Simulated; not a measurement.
{"formula": "Ba2Ir2InSn3", "space_group": "Cm", "property": "surface energy and work function", "of": {"face": "(0 0 1)", "terminations": ["Sn, with BaIr at 1.56 Å beneath it as cut", "In, with BaIr at 1.56 Å beneath it as cut"]}, "method": {"name": "r²SCAN on a slab", "program": "dft", "known_error": "In our r²SCAN tests, work functions were 0.2 eV too low on average and up to 0.7 (37 faces of 16 crystals), and five elements' mean surface energies within 21% of measurement; compounds' are untested."}, "notes": ["The surface stress is rough: in our test on one face of a metal, it went from 0.8 to 1.9 N/m with the mesh and the thickness.", "The cut breaks 7.2 Ba–In (3.54 Å), 7.2 Ba–Sn (3.55 Å), 7.2 In–Sn (3.12 Å), 3.6 Ba–Ba (4.11 Å), 3.6 Ir–In (2.78 Å) and 3.6 Ir–Sn (2.74 Å) bonds per nm², for the two new faces together.", "The slab's two sides differ, so its energy and stress are their means, and any pair of numbers is in the order of the terminations.", "The slab is bare and stoichiometric. A learned potential (PET-OMat) chose its cut and starting positions, from which r²SCAN relaxed it, with its middle held. A reconstruction may have been missed, and no other thickness was tried.", "The values leave out spin–orbit coupling."], "structure": {"cell": {"a": 12.491, "b": 4.422, "c": 7.753, "beta": 90.25}, "sites": [["Ba", "2a", 0, 0, 0], ["Ba", "2a", 0.1048, 0, 0.5031], ["Ir", "2a", 0.271, 0, 0.9985], ["Ir", "2a", 0.8311, 0, 0.5092], ["In", "2a", 0.3868, 0, 0.3053], ["Sn", "2a", 0.3843, 0, 0.6958], ["Sn", "2a", 0.7177, 0, 0.809], ["Sn", "2a", 0.7231, 0, 0.2009]], "relaxed_in": "r²SCAN", "starting_structure": "a calculated one from the Open Quantum Materials Database", "slab": {"atoms": 16, "thickness_A": 15.5, "surface_cell": {"a": 4.42, "b": 6.63, "gamma": 109.5}}}, "values": {"mean_surface_energy_J_per_m2": 0.8, "work_function_eV": [3.77, 3.55], "mean_tensile_surface_stress_averaged_over_directions_N_per_m": 0.6, "outer_atoms_move_out_from_slab_middle_A": [{"Sn": -0.2}, {"In": -0.08}]}, "ground_state": {"method": "r²SCAN", "program": "dft", "energy_above_hull_meV_per_atom": 4, "magnetic_order": "none"}, "notes_on_the_results": {"notes": ["Another cut of this face gives 0.77 J/m², as the mean of its two sides."]}, "run_times": {"this_property": ["The learned potential PET-OMat, first guess at the structure, which DFT may not use (8 atoms): 10 s on 4 vCPUs (AMD EPYC).", "The learned potential PET-OMat, screening and relaxations of candidate slabs, 3 runs (at most 112 atoms): from 51 s (1 face) to 3.9 min (13 faces) on 16 vCPUs (AMD EPYC), summing to 5.6 min.", "r²SCAN relaxation in a fixed cell, 5 runs (cell with vacuum): from 25 s (16 atoms, 81 k-points, 5 steps) to 4.3 min (48 atoms, 25 k-points, 5 steps) on 16 vCPUs, summing to 9.2 min.", "r²SCAN single point, 9 runs: from 27 s (8 atoms, 1,001 k-points) to 3.4 min (48 atoms, 49 k-points, cell with vacuum) on 16 vCPUs, summing to 13 min.", "Together these used 7.4 vCPU-hours.", "These runs were for 5 cuts of its faces together."]}}